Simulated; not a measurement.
{"formula": "CsLiNpBr6", "space_group": "P-31c", "property": "relaxed structure and formation energy", "method": {"name": "r²SCAN+rVV10", "program": "dft", "known_error": "On compounds of Pa to Cm in our tests, with or without rVV10, it missed over 50 measured formation enthalpies by 0.07 to 0.08 eV per atom and 147 volumes by 2.2% on average."}, "notes": ["A learned potential took the relaxation's first steps, and DFT finished it. No distortion of lower symmetry was looked for, except any that an order of spins or orbitals brings, so the crystal may be unstable against one.", "The values with spin–orbit coupling rest on a further run, with no atom moved and the spins started along c. All the others leave it out. With Pa to Cm we haven't tested the coupling's effect on the formation energy against measurement, and it can differ much between functionals and between programs.", "The hull is built from a list of measured and predicted phases of these elements, in the same method. Most of those were relaxed by a learned potential and then loosely by DFT, which in a few left the potential's cell as it was.", "In our tests the cohesive energies of Th to Cm missed by up to 1 eV per atom.", "The formation energy is relative to bcc Cs, bcc Li, α-Np and solid Br₂.", "Our list of phases has no other structure of this formula, so none was compared.", "A partly filled 5f shell has several states in r²SCAN, and a calculation can end in one that is up to 0.1 eV per atom above the lowest, with another gap and another ranking of the magnetic orders.", "The moments on neptunium are the spins alone, without the orbital moment, which opposes the spin and is usually as large or larger. The real moments on neptunium, and their order, may be quite different, or they may vanish.", "Neptunium has no stable isotope, so this crystal is radioactive.", "Its gap is called direct or indirect in the zone of the magnetic cell, which is twice as large as the crystal's primitive cell and folds its bands. r²SCAN puts the filled 5f levels of neptunium too high and the empty ones too low, so the real gap may be much wider than r²SCAN's, as it was by 1.5 to 2 eV in our tests of three dioxides.", "With spin–orbit coupling a gap in r²SCAN+rVV10 is usually too narrow, so it needn't be nearer the real one than the gap without.", "r²SCAN+rVV10 can choose the wrong magnetic order, or give one to a crystal that really has none."], "caution": "Some of these results are doubtful; see the notes after them.", "structure": {"cell": {"a": 7.022, "c": 16.347}, "sites": [["Cs", "2b", 0, 0, 0], ["Li", "2c", "1/3", "2/3", 0.25], ["Np", "2d", "2/3", "1/3", 0.25], ["Br", "12i", -0.0032, 0.3598, 0.6531]], "relaxed_in": "r²SCAN+rVV10", "before_relaxation": {"source": "a calculated one from the Alexandria database", "space_group": "P-31c", "cell": {"a": 7.241, "c": 16.36}, "sites": [["Cs", "2b", 0, 0, 0], ["Li", "2c", "1/3", "2/3", 0.25], ["Np", "2d", "2/3", "1/3", 0.25], ["Br", "12i", 0.0017, 0.3723, 0.6523]]}}, "values": {"formation_energy_eV_per_atom": -1.763, "energy_above_hull_meV_per_atom": 55, "cohesive_energy_eV_per_atom": 3.56, "band_gap_eV": 1.75, "gap_is_direct": true, "least_direct_gap_eV": 1.75, "density_g_per_cm3": 4.07, "volume_Å3_per_atom": 38.79, "magnetic_order": "antiferromagnetic", "kind_of_order_is_decided_in_this_method": false, "net_moment_μB_per_formula_unit": 0.0, "formation_energy_with_spin_orbit_eV_per_atom": -1.759, "band_gap_with_spin_orbit_eV": 1.53, "dimensions_of_bonding": 3, "is_polar": false, "nearest_neighbours_Å": {"Li–Br": 2.74, "Np–Br": 2.77, "Cs–Br": 3.56}, "neighbours": {"Cs": "6 Br at 3.56 Å [CsBr₆ octahedron, angles 76 to 104°]", "Li": "6 Br at 2.74 Å [LiBr₆ octahedron, angles 86 to 95°]", "Np": "6 Br at 2.77 Å [NpBr₆ octahedron, angles 84 to 95°]", "Br": "1 Li at 2.74 Å, 1 Np at 2.77 Å and 1 Cs at 3.56 Å"}, "lowest_mixture_of_other_formulas": [{"formula": "Cs2NpBr6", "space_group": "Fm-3m", "share_of_atoms": 0.5, "formation_energy_eV_per_atom": -1.94, "structure_is_from": "the Materials Project"}, {"formula": "Li2NpBr6", "space_group": "P-31c", "share_of_atoms": 0.5, "formation_energy_eV_per_atom": -1.696, "structure_is_by_analogy": true}], "energy_above_that_mixture_meV_per_atom": 55}, "notes_on_the_results": {"notes": ["Its opposed spins lie so far apart that its lead over parallel ones probably comes from another filling of the orbitals, and not from their coupling, so the kind of order isn't decided.", "Through its 6 Br, Li shares edges with 3 Np. Through its 6 Br, Np shares edges with 3 Li. That count leaves out Cs.", "Its band edges weren't searched for again with spin–orbit coupling, so its gap with that may be too wide."]}, "run_times": {"relaxation_and_ground_state": ["The learned potential PET-OMat, first guess at the structure, which DFT may not use (18 atoms): 13 s on 4 vCPUs (AMD EPYC).", "r²SCAN+rVV10 single point, 7 runs (spin-polarised): from 21 s (18 atoms, 32 k-points, light settings) to 4.0 min (36 atoms, 16 k-points, light settings) on 16 vCPUs, summing to 11 min.", "r²SCAN+rVV10 single point (18 atoms, 32 k-points, light settings): 84 s on 4 vCPUs (Intel Xeon).", "r²SCAN+rVV10 relaxation, 4 runs (spin-polarised): from 2.0 min (18 atoms, 75 k-points, 4 steps) to 7.2 min (36 atoms, 48 k-points, 2 steps) on 16 vCPUs (Intel Xeon), summing to 17 min.", "r²SCAN+rVV10 single point with band energies, 3 runs (36 atoms, spin-polarised): from 5.6 min (9 k-points, bands at 9 k-points) to 11 min (48 k-points, bands at 27 k-points) on 16 vCPUs (Intel Xeon), summing to 23 min.", "r²SCAN+rVV10+SOC single point with band energies (36 atoms, 9 k-points, bands at 9 k-points): 16 min on 16 vCPUs (Intel Xeon).", "Together these used 18 vCPU-hours."]}}